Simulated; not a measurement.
{"material": "amorphous SiO₂/largely crystalline HfO₂ with an oxide layer of 50% Al and 50% Y", "family": "dipole layers between amorphous silica and largely crystalline hafnia", "design": {"dopant": "Y", "codopant": "Al", "share": 50}, "added_cations_1e14_per_cm2": {"Al": 3.63, "Y": 3.63}, "method": "Learned potentials made this structure. NEP89 quenched the two films, and PET-MAD relaxed them, and then, with every mass set to 25 u, melted the middle of the stack at 5000 K, held it at 3200 K for 4.5 ps, cooled it to 1400 K in 9 ps and then to 100 K, and relaxed it. r²SCAN at 500 eV (PAW, Γ point, dipole correction) then relaxed it for up to 12 steps, towards 0.12 eV/Å. Atoms tagged 0 stayed where the potentials put them, and those tagged 2 moved as one body. The undoped stacks' and crystalline oxides' values were calculated beforehand in the DFT code, with the same PAW files. A threshold shift is the vacuum step of a blank, which is the same stack with a layer of HfO₂, less this stack's.", "check_against_measurements": "This method missed its check: for six elements, differences between mean shifts were 0.32 V off, where 0.25 was allowed and predicting no change gives 0.44. That supports a large change's direction, and not its size. The other quantities are unchecked. Measured with Al alone, in other stacks: +40 mV for each 10¹⁴/cm² (Suarez-Segovia et al., IEEE Electron Device Letters), and +0.12 V for 0.56 nm of its oxide (Zheng et al., IEEE Transactions on Electron Devices, 2022). Measured with Y alone, in other stacks: −0.14 V for 0.1 nm of its oxide, and −0.22 V for 0.7 nm (Zheng et al., IEEE Transactions on Electron Devices, 2022).", "limits": "There is no silicon channel, gate metal or fixed charge, and the layer was put at the interface by hand. The potentials have no explicit long-range electrostatics. PET-MAD's energies favour large dipoles more than r²SCAN's do, so it probably exaggerates differences between layers. The slab's free faces can set its gap. The melt's height is fixed by an assumed volume for each oxide, which the added thickness mostly repeats.", "note": "This is one small glass. Its step scatters from glass to glass by 0.6 to 1.2 V, depending on the layer, so only the mean of many is a prediction. A state's shares are as the DFT code divides it among the atoms, and another division would give other shares.", "zero_of_the_shifts": "The blank only adds HfO₂ to HfO₂, which should shift nothing, yet its vacuum step lies 0.26 ± 0.05 V from that of the stack with no layer, for an unknown cause. So the zero of these shifts is unsure by about that much, and those from the blank were mostly more negative than the measured ones. This layer's mean shift is negative from the blank and positive from the stack with no layer, so the calculation doesn't show which way it moves a threshold.", "threshold_shift_of_all_cells_V": {"mean": -0.181, "standard_error": 0.07, "cells": 128, "mean_from_the_stack_with_no_layer": 0.084}, "r2SCAN": {"vacuum_step_hafnia_less_silica_eV": -2.22, "slab_gap_eV": 3.643, "highest_filled_state_shares": {"O": 0.96, "Si": 0.01, "Hf": 0.01, "Y": 0.01, "Al": 0.01}, "lowest_empty_state_shares": {"O": 0.39, "Si": 0.0, "Hf": 0.61, "Y": 0.0, "Al": 0.0}, "threshold_shift_V": 0.359, "largest_force_left_eV_per_angstrom": 0.232, "dopants": {"Al": {"effective_coordination_number": 4.15, "oxygen_bond_angstrom": 1.804, "share_of_its_oxygens_on_Si": 0.44, "share_of_its_oxygens_on_Hf": 0.5}, "Y": {"effective_coordination_number": 4.92, "oxygen_bond_angstrom": 2.238, "share_of_its_oxygens_on_Si": 0.4, "share_of_its_oxygens_on_Hf": 0.6}}, "Si_O_Si_bridges": 38, "oxygens_on_one_Si": 20, "O_O_bonds": 0}, "structure_from_the_learned_potentials": {"cell_angstrom": [10.5, 10.5, 29.0], "elements": "O O O O Si O Si O O O O O Si O O Si Si Si O Si Si O O O Si O Si O O Si O O O Si O O O O O Si Si O O Si O O O O O Si Si O O O O O O Si Si O Si O O O Si Si O O Si O O Si O Hf Hf O O O O O O O O O O O O Hf O O Hf Hf O O O Hf Hf O O Hf O Hf Hf O Hf Hf Hf Hf O O Hf O Hf O O O O O O O O O O Hf O O O O Hf Hf Hf Hf O O O O Hf O Hf O O Hf O O Y Y O Y O O O O O O Al O O Al Al Al O O O Y", "tags": "01001111001000010100011011110001001000001110110010001011111100011010110121211222221112211222122211121112112111222212111121112122211212222221211111111111111111111111", "positions_angstrom": [[7.958, 3.794, 7.696], [6.196, 8.481, 10.059], [5.118, 6.359, 5.396], [9.864, 5.05, 6.145], [2.863, 9.705, 9.657], [10.224, 0.332, 10.1], [3.194, 4.918, 10.947], [8.077, 9.243, 11.733], [9.252, 0.925, 7.847], [0.346, 1.408, 5.714], [4.801, 5.241, 11.066], [6.62, 9.999, 7.71], [1.799, 3.466, 8.658], [5.679, 4.941, 7.484], [5.818, 0.955, 5.537], [2.668, 9.519, 16.269], [1.825, 1.175, 6.392], [8.529, 8.498, 15.99], [1.164, 7.209, 6.603], [4.845, 2.131, 6.087], [5.746, 4.946, 5.852], [6.473, 3.641, 9.734], [5.138, 2.841, 11.767], [1.703, 10.051, 6.397], [0.87, 1.396, 10.506], [1.097, 7.418, 12.855], [7.278, 7.932, 11.161], [7.299, 4.387, 12.016], [5.318, 7.782, 7.725], [0.31, 5.913, 7.177], [3.46, 8.271, 6.051], [0.711, 2.867, 9.772], [8.858, 8.914, 8.876], [5.643, 9.071, 8.659], [2.613, 8.832, 11.021], [2.117, 8.838, 8.476], [7.311, 4.863, 5.387], [4.976, 3.59, 5.335], [1.847, 2.175, 7.68], [2.095, 8.552, 6.877], [9.494, 7.536, 9.458], [6.953, 5.285, 14.585], [7.633, 0.566, 9.988], [9.296, 1.217, 6.218], [10.23, 5.927, 17.808], [3.037, 3.951, 9.601], [4.357, 10.012, 8.977], [9.771, 6.56, 8.202], [6.787, 7.104, 12.426], [6.4, 3.652, 8.168], [5.002, 7.804, 6.125], [8.697, 2.614, 5.642], [8.309, 6.924, 10.371], [8.28, 0.032, 5.668], [8.579, 8.185, 17.651], [6.436, 2.589, 14.345], [2.37, 6.279, 10.705], [8.938, 0.032, 9.163], [7.429, 0.237, 11.601], [0.291, 7.773, 10.357], [6.719, 10.214, 6.072], [3.318, 1.574, 5.814], [5.481, 2.404, 7.598], [0.638, 1.763, 12.069], [6.135, 4.037, 15.094], [8.514, 4.124, 6.199], [2.273, 0.68, 10.057], [6.064, 8.851, 5.448], [5.949, 4.092, 11.171], [8.121, 1.402, 12.448], [1.253, 4.799, 7.909], [1.579, 7.566, 11.327], [6.312, 2.404, 21.841], [9.176, 9.241, 19.475], [7.776, 2.402, 23.234], [8.809, 10.052, 15.663], [9.892, 4.036, 19.911], [1.058, 5.905, 21.844], [1.059, 9.409, 21.841], [1.061, 2.408, 21.85], [9.034, 9.418, 21.643], [3.822, 7.658, 23.6], [7.811, 7.686, 19.91], [9.909, 2.138, 17.716], [10.406, 7.499, 19.978], [6.629, 4.15, 23.663], [3.786, 9.419, 21.644], [1.045, 0.768, 18.275], [4.974, 0.67, 19.986], [3.821, 4.156, 23.61], [5.198, 7.653, 22.134], [7.781, 5.902, 23.232], [4.542, 4.335, 15.108], [1.384, 7.657, 23.653], [9.037, 2.406, 21.651], [5.192, 0.655, 22.133], [6.108, 4.114, 18.304], [2.402, 0.574, 19.894], [5.884, 0.109, 12.156], [10.443, 0.658, 22.136], [6.806, 3.612, 16.533], [6.604, 7.514, 18.348], [3.763, 9.454, 19.499], [6.634, 7.653, 23.659], [3.744, 6.079, 19.481], [5.121, 1.605, 13.186], [7.781, 9.406, 23.23], [3.519, 2.291, 19.59], [7.787, 0.019, 19.068], [10.164, 0.818, 19.929], [2.531, 5.905, 23.23], [6.308, 9.404, 21.844], [2.529, 2.406, 23.238], [9.068, 4.157, 23.607], [2.237, 5.553, 18.316], [1.377, 0.655, 23.662], [1.955, 2.671, 18.472], [2.574, 7.832, 19.45], [5.059, 7.694, 19.977], [4.665, 4.189, 19.96], [9.068, 0.654, 23.608], [7.5, 5.558, 18.532], [5.13, 5.994, 18.011], [9.156, 5.912, 19.53], [6.626, 0.655, 23.659], [0.344, 9.365, 18.271], [3.819, 0.658, 23.606], [1.38, 4.159, 23.665], [10.446, 7.658, 22.131], [6.25, 0.931, 18.39], [1.117, 7.379, 18.077], [10.445, 4.154, 22.139], [6.35, 0.607, 16.416], [9.036, 5.908, 21.647], [9.073, 7.659, 23.6], [3.788, 5.902, 21.647], [2.53, 9.409, 23.228], [3.786, 2.41, 21.652], [5.193, 4.151, 22.138], [4.84, 2.454, 18.09], [6.31, 5.901, 21.848], [2.731, 4.168, 14.327], [6.824, 8.234, 16.036], [1.778, 2.952, 15.563], [8.308, 1.62, 15.729], [1.208, 1.315, 14.194], [2.15, 8.008, 16.511], [9.312, 3.169, 12.507], [1.268, 5.45, 14.954], [2.63, 4.321, 12.348], [1.444, 0.009, 15.884], [5.399, 9.298, 18.036], [4.067, 9.576, 15.441], [3.27, 1.932, 13.722], [0.095, 6.525, 14.062], [9.424, 5.463, 13.192], [9.471, 7.493, 15.145], [9.182, 2.377, 19.516], [7.674, 5.778, 13.1], [5.621, 9.517, 16.216], [2.952, 10.207, 17.755], [7.41, 2.634, 19.029], [9.793, 2.463, 14.464], [0.82, 4.081, 17.146]]}, "structure_after_r2SCAN": {"cell_angstrom": [10.5, 10.5, 29.0], "elements": "O O O O Si O Si O O O O O Si O O Si Si Si O Si Si O O O Si O Si O O Si O O O Si O O O O O Si Si O O Si O O O O O Si Si O O O O O O Si Si O Si O O O Si Si O O Si O O Si O Hf Hf O O O O O O O O O O O O Hf O O Hf Hf O O O Hf Hf O O Hf O Hf Hf O Hf Hf Hf Hf O O Hf O Hf O O O O O O O O O O Hf O O O O Hf Hf Hf Hf O O O O Hf O Hf O O Hf O O Y Y O Y O O O O O O Al O O Al Al Al O O O Y", "tags": "01001111001000010100011011110001001000001110110010001011111100011010110121211222221112211222122211121112112111222212111121112122211212222221211111111111111111111111", "positions_angstrom": [[7.958, 3.794, 7.696], [6.219, 8.476, 10.055], [5.118, 6.359, 5.396], [9.864, 5.05, 6.145], [2.881, 9.683, 9.647], [10.303, 0.296, 10.057], [3.226, 4.873, 10.877], [8.106, 9.167, 11.733], [9.252, 0.925, 7.847], [0.346, 1.408, 5.714], [4.831, 5.195, 11.05], [6.62, 9.999, 7.71], [1.799, 3.466, 8.658], [5.679, 4.941, 7.484], [5.818, 0.955, 5.537], [3.035, 9.223, 16.148], [1.825, 1.175, 6.392], [8.822, 8.372, 15.779], [1.164, 7.209, 6.603], [4.845, 2.131, 6.087], [5.746, 4.946, 5.852], [6.517, 3.62, 9.72], [5.06, 2.736, 11.592], [1.703, 10.051, 6.397], [0.92, 1.361, 10.526], [1.155, 7.314, 12.741], [7.286, 7.869, 11.145], [7.29, 4.222, 12.005], [5.318, 7.782, 7.725], [0.31, 5.913, 7.177], [3.46, 8.271, 6.051], [0.752, 2.85, 9.816], [8.858, 8.914, 8.876], [5.643, 9.071, 8.659], [2.686, 8.766, 10.987], [2.117, 8.838, 8.476], [7.311, 4.863, 5.387], [4.976, 3.59, 5.335], [1.847, 2.175, 7.68], [2.095, 8.552, 6.877], [9.507, 7.536, 9.444], [6.856, 5.086, 14.454], [7.719, 0.582, 10.035], [9.296, 1.217, 6.218], [10.647, 5.639, 17.706], [3.089, 3.916, 9.53], [4.357, 10.012, 8.977], [9.771, 6.56, 8.202], [6.808, 7.014, 12.396], [6.4, 3.652, 8.168], [5.002, 7.804, 6.125], [8.697, 2.614, 5.642], [8.337, 6.896, 10.354], [8.28, 0.032, 5.668], [8.862, 8.142, 17.461], [6.118, 2.387, 14.135], [2.39, 6.219, 10.584], [8.986, 0.023, 9.155], [7.464, 0.154, 11.598], [0.326, 7.8, 10.302], [6.719, 10.214, 6.072], [3.318, 1.574, 5.814], [5.481, 2.404, 7.598], [0.641, 1.668, 12.09], [6.038, 3.838, 14.968], [8.514, 4.124, 6.199], [2.333, 0.659, 10.104], [6.064, 8.851, 5.448], [5.936, 4.008, 11.141], [8.167, 1.251, 12.558], [1.253, 4.799, 7.909], [1.629, 7.505, 11.229], [6.843, 1.981, 21.719], [9.648, 8.886, 19.339], [8.308, 1.978, 23.112], [9.133, 9.889, 15.285], [10.407, 3.641, 19.77], [1.59, 5.481, 21.722], [1.59, 8.986, 21.719], [1.593, 1.984, 21.729], [9.566, 8.994, 21.521], [4.354, 7.235, 23.478], [8.32, 7.284, 19.717], [10.509, 1.731, 17.804], [10.891, 7.112, 19.871], [7.16, 3.727, 23.541], [4.317, 8.995, 21.523], [1.558, 0.383, 18.195], [5.533, 0.247, 19.862], [4.352, 3.733, 23.489], [5.73, 7.229, 22.012], [8.312, 5.478, 23.111], [4.468, 4.168, 15.106], [1.915, 7.234, 23.531], [9.568, 1.982, 21.53], [5.724, 0.231, 22.011], [6.591, 3.732, 18.144], [2.952, 0.152, 19.806], [5.915, 0.011, 12.095], [10.974, 0.234, 22.014], [6.901, 3.315, 16.257], [7.055, 7.126, 18.196], [4.278, 9.063, 19.373], [7.165, 7.229, 23.537], [4.232, 5.676, 19.352], [4.858, 1.443, 12.936], [8.313, 8.983, 23.108], [4.075, 1.86, 19.479], [8.315, -0.204, 19.207], [10.715, 0.37, 19.885], [3.062, 5.481, 23.108], [6.84, 8.98, 21.722], [3.061, 1.982, 23.116], [9.6, 3.733, 23.485], [2.664, 5.166, 18.273], [1.908, 0.231, 23.54], [2.538, 2.257, 18.371], [3.102, 7.441, 19.301], [5.591, 7.277, 19.852], [5.187, 3.791, 19.828], [9.599, 0.231, 23.486], [7.985, 5.188, 18.34], [5.576, 5.609, 17.864], [9.609, 5.534, 19.421], [7.157, 0.231, 23.537], [0.813, 8.968, 18.171], [4.35, 0.234, 23.485], [1.912, 3.735, 23.543], [10.977, 7.234, 22.009], [6.818, 0.554, 18.27], [1.603, 7.016, 17.958], [10.976, 3.731, 22.017], [6.704, 0.244, 16.297], [9.567, 5.484, 21.525], [9.604, 7.235, 23.478], [4.32, 5.479, 21.525], [3.061, 8.986, 23.106], [4.317, 1.986, 21.53], [5.724, 3.728, 22.016], [5.386, 2.014, 18.001], [6.841, 5.477, 21.726], [2.706, 3.947, 14.221], [7.176, 7.983, 15.748], [1.756, 2.76, 15.522], [8.057, 1.253, 14.834], [1.061, 1.11, 14.308], [2.505, 7.708, 16.339], [9.436, 3.167, 12.394], [1.376, 5.289, 14.694], [2.65, 4.222, 12.235], [1.844, -0.192, 15.909], [5.884, 8.908, 17.899], [4.4, 9.298, 15.276], [3.056, 1.756, 13.58], [0.205, 6.358, 13.898], [9.431, 5.36, 13.065], [9.747, 7.311, 15.034], [9.667, 1.919, 19.447], [7.662, 5.652, 13.043], [5.94, 9.178, 16.073], [3.444, 9.788, 17.65], [7.938, 2.318, 18.837], [9.761, 2.432, 14.353], [1.13, 3.637, 17.354]]}, "run_times": ["melt and quench of 2 cells with the learned potential PET-MAD, 64 runs (164 atoms): 1,967 to 5,320 s each on 4 vCPUs (AMD EPYC, Intel Xeon).", "r²SCAN relaxation, 128 runs (164 atoms): 101 to 835 s each on 16 vCPUs (AMD EPYC, Intel Xeon).", "HSE06 single point, 4 runs (164 atoms): 487 to 615 s each on 16 vCPUs (AMD EPYC)."]}